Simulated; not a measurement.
{"formula": "C18H16ClNO", "space_group": "P2_1", "property": "refractive index and optical absorption", "method": {"name": "r²SCAN+rVV10 by independent particles, moved to HSE06's gap, without excitons, local fields, phonons or spin–orbit coupling", "program": "dft", "known_error": "In our tests on three crystals of molecules or rare-gas atoms the refractive index was 6 to 9% too high, partly because their relaxed cells are denser than the measured ones."}, "notes": ["Local fields, which are strong in a molecule or a molecular ion, would lower the index most along its bonds, and can halve the birefringence, though they hardly changed a carbonate's.", "The onsets rest on HSE06's gap, which is too narrow in such crystals, and leave out excitons, which lower a real edge and so take back much of that error, or reverse it. In our two tests, that gap lay 0.3 and 0.4 eV above the measured edge of absorption.", "Coordinates of k are in the reciprocal axes of the conventional cell.", "The remaining notes are on the crystal's structure and ground state.", "In a crystal of molecules, the gap in r²SCAN+rVV10 was typically 35 to 45% narrower than by G₀W₀ in our tests."], "values": {"refractive_index_at_long_wavelengths": 1.78, "electronic_permittivity": 3.16, "refractive_index_at_589_nm": 1.83, "refractive_index_at_589_nm_by_polarisation": {"along b": 1.74, "at 29° from c": 1.77, "at 30° from a": 1.96}, "birefringence_at_long_wavelengths": 0.183, "birefringence_at_589_nm": 0.219, "abbe_number": 21, "onset_of_direct_absorption_at_1_per_μm_eV": 4.33, "onset_above_band_gap_eV": 0.16, "onset_of_direct_absorption_at_10_per_μm_eV": 4.42, "direct_absorption_at_589_nm_per_μm": 0, "efficiency_of_an_ideal_solar_cell_0.5_μm_thick_by_direct_absorption_percent": 0.0}, "structure": {"cell": {"a": 10.597, "b": 5.256, "c": 12.791, "beta": 88.6}, "sites": [["C", "2a", 0.0112, 0, 0.2124], ["C", "2a", 0.0522, 0.0175, 0.1129], ["C", "2a", 0.0642, 0.8597, 0.6701], ["C", "2a", 0.1009, 0.6396, 0.745], ["C", "2a", 0.1135, 0.7687, 0.5632], ["C", "2a", 0.1644, 0.8912, 0.069], ["C", "2a", 0.2151, 0.6739, 0.1156], ["C", "2a", 0.2234, 0.9853, 0.9775], ["C", "2a", 0.2432, 0.8743, 0.5341], ["C", "2a", 0.3084, 0.5586, 0.6698], ["C", "2a", 0.3232, 0.5591, 0.0745], ["C", "2a", 0.331, 0.8683, 0.936], ["C", "2a", 0.3412, 0.759, 0.6025], ["C", "2a", 0.3819, 0.6561, 0.9845], ["C", "2a", 0.3982, 0.4428, 0.7312], ["C", "2a", 0.446, 0.2287, 0.3373], ["C", "2a", 0.4658, 0.8437, 0.5995], ["C", "2a", 0.4775, 0.0269, 0.2716], ["H", "2a", -0.001, 0.6395, 0.9403], ["H", "2a", 0.0381, 0.3822, 0.3295], ["H", "2a", 0.046, 0.7967, 0.5012], ["H", "2a", 0.0633, 0.8898, 0.2691], ["H", "2a", 0.1064, 0.0403, 0.6926], ["H", "2a", 0.1586, 0.7072, 0.8088], ["H", "2a", 0.168, 0.5916, 0.1836], ["H", "2a", 0.1842, 0.1516, 0.9397], ["H", "2a", 0.2428, 0.0816, 0.5412], ["H", "2a", 0.2669, 0.8301, 0.4522], ["H", "2a", 0.3604, 0.3908, 0.1119], ["H", "2a", 0.3759, 0.9403, 0.8648], ["H", "2a", 0.3695, 0.2866, 0.7817], ["H", "2a", 0.4066, 0.9369, 0.2244], ["H", "2a", 0.4657, 0.5651, 0.952], ["H", "2a", 0.4937, 0.9997, 0.5485], ["O", "2a", 0.1253, 0.4953, 0.5769], ["N", "2a", 0.1806, 0.4681, 0.6777], ["Cl", "2a", 0.2914, 0.3395, 0.3416]], "relaxed_in": "r²SCAN+rVV10", "starting_structure": "a measured one from the Crystallography Open Database"}, "ground_state": {"method": "r²SCAN+rVV10", "program": "dft", "energy_above_hull_meV_per_atom": 269, "magnetic_order": "none"}, "notes_on_the_results": {"notes": ["Every transition is moved up by 0.87 eV, which makes the least direct gap 4.27 eV, as in HSE06. The band gap in HSE06 is 4.17 eV, and without phonons nothing is absorbed between the two.", "The transition across r²SCAN+rVV10's least direct gap, at the zone-boundary point k = (0, 0, 0.5), is weak: its Kane energy 2|p|²/m is 0.05 eV, as a mean over polarisations. That is summed over the 2 transitions within about 0.03 eV of the lowest. The first transition at that point whose mean Kane energy is 1 eV or more lies 0.14 eV higher.", "Some polarisation reaches 1 per μm at 4.30 eV, and at 4.53 eV all of them do, a spread of 0.23 eV. The first polarisation lies along b and the last at 37° from c, 90° apart.", "Up to 11 eV, the mean ε₂, smoothed by 0.1 eV, has 5 peaks, of which the lowest in energy and the most prominent are 4.3 at 4.7 eV, 3.0 at 5.3 eV, 3.6 at 6.1 eV and 2.3 at 10.2 eV."]}, "run_times": {"this_property": ["HSE06 single point with band energies (74 atoms, 8 k-points, bands at 6 k-points): 36 s on 32 vCPUs (AMD EPYC).", "r²SCAN+rVV10 single point with independent-particle optics (74 atoms, 30 k-points, 281 bands, k·p interpolation between the k-points): 70 s on 16 vCPUs (AMD EPYC).", "r²SCAN+rVV10 single point with independent-particle optics (74 atoms, 30 k-points, 1 k-point for the optics, 103 empty bands): 71 s on 16 vCPUs (Intel Xeon).", "Together these used 57 vCPU-minutes."]}}